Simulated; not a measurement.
{"fragment": "Al(N(CH3)2)3", "formula": "AlC6H18N3", "covered_by": "N(CH3)2*, 5 in the cell, or 3.1 a nm²", "face": "RuAl(100)", "about": "Part of a network of reactions for the thermal atomic layer deposition of RuAl on itself. The slab was cut from the crystal at rev-vdW-DF2's lattice (a = 2.993 Å), and is 8.8 Å thick, with its lowest 57% of atoms held and Al outermost. In rev-vdW-DF2 it had the lowest surface energy of 8 endings of 5 low-index faces that aren't polar, each in its smallest cell, at chemical potentials midway between those of the film's equilibria with its two neighbouring solids. In rev-vdW-DF2's tests of this slab with Cl, CO and an adatom, a finer k-mesh than the energies' moved an energy of adsorption by up to 0.02 eV (0.9%), a wider cell (where the site was the same) by 0.02 eV (0.9%), and more held layers by 0.02 eV (1.2%), where the percentages are of those energies' mean size.", "method": "Plane-wave PAW DFT in our DFT code. rev-vdW-DF2 made the structures and vibrations, from starts that learned potentials proposed, and r²SCAN+rVV10, optB88-vdW and RPBE are single points on those structures. optB88-vdW is close kin to rev-vdW-DF2, so their agreement shows little. RPBE has no dispersion, so it binds large fragments too weakly, to the slab and to each other. A star marks what is adsorbed. Energies are electronic, with no zero-point energy unless they say so. PET-MAD ran with D3 dispersion. The slab is Al72Ru54, with its lowest 72 atoms held, in a cell of 1.61 nm² by 30 Å, with a dipole correction. Its k-mesh is 2×2 shifted for structures and 3×3 for energies, which are extrapolated from a Gaussian smearing of 0.2 eV. Each energy had a search for lower electronic states. rev-vdW-DF2's also tested for a magnet, and the other methods have spin only where it found one. In a bond or a structure the slab's atoms are marked (s) and the layer's (l), and z is from the slab's highest atom under the layer alone. Atoms count as bonded within 1.22 times the sum of their covalent radii plus 0.1 Å, and hollows of different stacking aren't told apart. Wavenumbers are with the slab held still, so by the reduced mass the stretch of a bond to one of its atoms is too low, by up to about half where that atom is much the lighter. The layer is held still too, so the stretch of a heavy atom's bond to one of its light atoms can be several times too low. The layer's copies are spectators, and whatever the equation names is added to them. Every structure has that same count, which stay whole on the slab but are arranged anew, and its energy is taken against the layer alone, as its own search arranged it, which needn't be the lowest way. What is added can squeeze the spectators into the rest of a small cell, which can cost more than on a wide face at this coverage. Only a metal atom that is added, bare or in a complex, may bond to spectators, and not if one of its ligands is their like. Any other bond to one counts as another species, and so as another step. Whether such a layer would form, or last at a process's temperature, isn't tested here.", "the_layer_alone_in_rev-vdW-DF2": {"copies_by_their_bonds": {"N to 2 Al": 5}}, "known_errors": ["Against 9 binding energies of H, O and small molecules on Ru, Rh and Ir, derived from measurements, the mean absolute error was 0.33 eV (29% of the mean size) in rev-vdW-DF2, 0.49 (43%) in r²SCAN+rVV10, 0.33 (29%) in optB88-vdW and 0.29 (25%) in RPBE. In rev-vdW-DF2, all of them were too strong. RPBE's error is mostly that of NH₃ and two alkanes, which it binds too weakly or not at all. In rev-vdW-DF2, 7 differences between them of over 0.2 eV (0.61 on average) were 25% off, and 100% had the right sign. So rev-vdW-DF2 missed our pass mark (0.2 eV and 25%, with differences under 50% off and 85% right in sign). Trends between faces are barely tested. No measured case had a halogen, a precursor or a large ligand, or was on Mo or a compound.", "In all 26 whole reactions that were checked against tabulated enthalpies (of metal halides, carbonyls and RuO₄), all four methods put the way from the gaseous precursor to the film too far uphill, by a mean 1.6 to 1.9 eV a molecule (47% to 57% of the mean size). Their spread doesn't show this error, and how it's shared among the steps is unknown.", "That check is of clean faces. Among spectators only two values were checked, water's binding among O on Ru and CO's barrier to burning among O on Rh (with 0.44 of a layer, against the measured 0.5), and the mean absolute error was 0.18 eV (20% of the mean size) in rev-vdW-DF2, 0.33 (37%) in r²SCAN+rVV10, 0.18 (21%) in optB88-vdW and 0.27 (30%) in RPBE. These are too few for a pass.", "A lower arrangement may exist. A fragment that is no step's reactant has seldom had such a start.", "Of 161 random states and tops on covered faces, a search twice as long from another seed found one lower by over 0.1 eV for 29 (18%), by 1.12 eV at most, and only a higher one for 25. It found one for 1 of the 2 that had none.", "In 14 random cases with no spin in the narrower cells, VASP's r²SCAN+rVV10 gave the saddles' heights over their two ends within 0.008 eV of this program's on average (1.0% of their mean size), and 0.04 eV at worst."], "search": "The learned potential PET-MAD relaxed 56 starts, and then 48 changes to the lowest. The starts brought the free molecule down onto the layer or into a hole in it, or took its poses from the clean face, so a lower form may lie behind a barrier. Another learned potential relaxed the lowest again. DFT relaxed 6 of the proposed structures.", "reaction": "Al(N(CH3)2)3(g) → Al(N(CH3)2)3*", "its_energy_eV": {"covered": {"rev-vdW-DF2": -2.3, "r²SCAN+rVV10": -2.63, "optB88-vdW": -2.48, "RPBE": 0.83, "range": "3.46 eV, 168% of their mean size (0.33 eV without RPBE)", "signs": "differ, but only by RPBE's"}, "clean": {"rev-vdW-DF2": -2.96, "r²SCAN+rVV10": -3.12, "optB88-vdW": -3.05, "RPBE": -1.15}}, "rise_from_the_clean_face_eV": {"rev-vdW-DF2": 0.65, "r²SCAN+rVV10": 0.49, "optB88-vdW": 0.57, "RPBE": 1.98, "range": "1.49 eV, 162% of their mean size (0.16 eV without RPBE)", "signs": "agree"}, "in_rev-vdW-DF2": {"bonded": "Al to 4 Al and 1 Ru; N to 1 Al (×2)", "bonded_on_the_clean_face": "Al to 4 Al and 1 Ru; N to 1 Al (×2)", "bonds_to_the_slab_Å": {"Al1–Ru(s)": [2.65], "Al1–Al(s)": [2.7, 2.73, 3.07, 3.11], "N15–Al(s)": [2.01], "N24–Al(s)": [2.02]}, "own_bonds_Å": {"Al1–N6": 1.84, "C2–N6": 1.44, "N6–C7": 1.45, "Al1–N15": 1.99, "C11–N15": 1.47, "N15–C16": 1.47, "Al1–N24": 2.01, "C20–N24": 1.47, "N24–C25": 1.47}, "bader_charge_e": -0.51, "bader_charges_e": {"Al1": 2.18, "C2": 0.36, "N6": -1.36, "C7": 0.35, "C11": 0.3, "N15": -1.49, "C16": 0.32, "C20": 0.32, "N24": -1.48, "C25": 0.31}, "work_function_eV": {"the_layer_alone": 2.92, "with_it": 2.85}, "to_the_nearest_spectators_Å": ["H12–H(l) 1.97", "H27–H(l) 2.02", "H14–H(l) 2.06"], "structure_Å": "Al1 0.00 0.00 1.64; C2 1.80 -1.91 3.13; H3 2.10 -2.26 2.13; H4 2.73 -1.61 3.68; H5 1.40 -2.78 3.69; N6 0.85 -0.83 3.05; C7 0.49 -0.39 4.38; H8 -0.25 0.43 4.35; H9 1.37 -0.01 4.95; H10 0.05 -1.21 4.99; C11 -2.16 -1.55 2.63; H12 -3.23 -1.83 2.53; H13 -1.91 -1.54 3.70; H14 -1.57 -2.33 2.13; N15 -1.94 -0.25 1.99; C16 -2.84 0.70 2.67; H17 -2.54 0.87 3.73; H18 -3.87 0.30 2.67; H19 -2.85 1.66 2.15; C20 -0.53 2.89 2.68; H21 -1.52 2.97 2.20; H22 -0.67 2.61 3.74; H23 -0.08 3.90 2.65; N24 0.33 1.95 1.96; C25 1.68 2.14 2.51; H26 1.71 1.92 3.59; H27 2.40 1.49 2.00; H28 2.02 3.19 2.36; Ru(s) 0.13 -0.21 -1.01; Al(s) 0.20 2.09 -0.05; Al(s) 2.40 -0.26 -0.26; Al(s) -2.16 -0.28 -0.01; Al(s) 0.14 -2.48 -0.23; H(l) -3.59 -3.71 3.01; H(l) 3.90 0.68 3.09; H(l) -0.83 -4.02 3.06"}, "run_times": ["a search for a fragment's layers with the learned potential PET-MAD (225 atoms): 5,177 s on 16 vCPUs (Intel Xeon).", "anneals by molecular dynamics, and relaxations with a learned potential, and not DFT (171 atoms): 51 s on one shared H100.", "relaxations with a learned potential, and not DFT, 2 runs (171 to 199 atoms): 2 s each on one shared H100.", "rev-vdW-DF2 relaxation of a slab in our DFT code, 11 runs (171 to 199 atoms): 76 to 827 s each on 16 vCPUs (AMD EPYC, Intel Xeon).", "rev-vdW-DF2 single point on a slab in our DFT code, with a search for lower electronic states, 7 runs (171 to 199 atoms): 67 to 1,046 s each on 16 vCPUs (AMD EPYC, Intel Xeon).", "a search for a fragment's poses with the learned potential PET-MAD (154 atoms): 1,726 s on 16 vCPUs (AMD EPYC).", "a search for a fragment's poses among spectators with the learned potential PET-MAD (199 atoms): 2,104 s on 16 vCPUs (Intel Xeon).", "r²SCAN+rVV10 single point on a slab in our DFT code, with a search for lower electronic states, 4 runs (171 to 199 atoms): 236 to 560 s each on 16 vCPUs (AMD EPYC, Intel Xeon).", "optB88-vdW single point on a slab in our DFT code, with a search for lower electronic states, 4 runs (171 to 199 atoms): 99 to 179 s each on 16 vCPUs (AMD EPYC, Intel Xeon).", "RPBE single point on a slab in our DFT code, with a search for lower electronic states, 4 runs (171 to 199 atoms): 60 to 126 s each on 16 vCPUs (AMD EPYC, Intel Xeon).", "rev-vdW-DF2 force constants of an adsorbate by finite differences in our DFT code, 5 runs (199 atoms): 972 to 1,099 s each on 16 vCPUs (AMD EPYC).", "rev-vdW-DF2 relaxation with a molecule's height held in our DFT code, with the learned potential PET-MAD choosing the steps, 2 runs (199 atoms): 481 to 801 s each on 16 vCPUs (AMD EPYC, Intel Xeon)."]}